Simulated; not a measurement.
{"series": "Guests making the same hops into vacancies of amorphous Ta₅₀N₃₂O₁₈, in which only the guest changes", "guest": "Y", "host": "amorphous Ta₅₀N₃₂O₁₈", "what": "One Y atom on a site of Ta, hopping into a vacancy of that site's element beside it. A real glass needn't diffuse by vacancies, which can close up, above all when it's warm.", "method": "Plane-wave PAW DFT in our DFT code, in neutral cells at the host's own lattice, with a Gaussian smearing of 0.1 eV and no vibrational terms. r²SCAN relaxed the atoms to about 0.025 eV/Å, and ran climbing-image elastic bands to 0.06, at the one k-point (¼, ¼, ¼) and without the program's default test that a top has only one unstable direction. Its energies are single points with a search for lower electronic states, on a shifted 2×2×2 mesh, with a smooth cutoff centred on 540 eV, and are extrapolated to no smearing. PBEsol and RPBE have the same structures, scaled to the host's volume in that functional, with no relaxation or search of their own, so a very low barrier can come out negative. They start from r²SCAN's state, or for a foreign guest from V to Ni afresh, with a moment on it.", "search": "The learned potential PET-MAD-S 1.6 tried 24 random vacancies, each with up to three of its nearest like atoms. 22 stayed open at both ends of a hop with a barrier, and each took its easiest such hop. r²SCAN ran 12 of them for the host's own atom, and these are among those that it confirmed. So they aren't a fair sample of all its sites, and probably favour that atom over a guest. A guest starts from that atom's band. The potential also relaxed three bowed paths for it, and r²SCAN ran the lowest that went another way, if that was about as low. Other neighbours' hops, and the vacancy's way back round the guest, weren't tried.", "definitions": "The substitution energy is that of exchanging a host atom for the guest, with both elements as reservoirs. It and the binding count from any lower state to which the host relaxed once its atom was put back (host_settled_by_eV). A vacancy's formation energy is against its own element too. The binding is positive where the guest makes the vacancy cheaper to form. The barrier is the path's top over its start. The activation over the host's own atom is the guest's barrier, less that atom's on the same hop and less the binding. An element's reference is its crystal, relaxed in each functional: hexagonal close-packed Y (μB an atom: 0.7 in r²SCAN, though the real metal is no magnet); body-centred cubic Ta. A rate is (kT/h) exp(−barrier/kT), with that prefactor assumed, for a guest that is already at the start. It ignores the hop back, and so is no rate of diffusion. Neighbours lie within 0.45 Å of the sum of the two covalent radii. Charges and volumes are Bader's, and are null where the program warned of unstable basins at or beside the guest, and for Be, whose charges proved erratic. Moments are Hirshfeld's, and in a host that is otherwise no magnet a small one on the cell alone may be an artefact. atoms_near lists those within 3.6 Å of the guest, by their x, y and z from it in Å. band is at the one k-point, and gives each image's distance of the guest from its start in Å, and its energy in eV. Of the other bands, an unfinished one was usually stopped as too high, so its top is no saddle, and one to no well ends under 0.05 eV below its top. band's_warnings are the program's own codes. estimated_change_at_a_relaxed_volume_eV comes from the pressures and the bulk modulus, and isn't included in any value.", "lab_check": "This sort of host hasn't been checked. In metallic glasses, changes between guests in the main method's mean activation over the host's own atom missed those in measured activation energies of diffusion by 105% of their size.", "known_errors": "Sites differ, and one guest's barriers in one host scatter by a median 60% of their mean. A missed path leaves a barrier too high. Twice as many bowed paths from another seed moved 48 barriers by a mean of 0.000 eV (0.0% of their mean size). Going from the one k-point to the mesh moved 1309 barriers of voids and vacancies by a mean of 0.05 eV (5% of their mean size), and a 3×3×3 mesh then moved 16 voids' barriers by a mean of 0.02 eV (1% of their mean size). VASP's r²SCAN, on the same structures, differed from 23 barriers by a mean of 0.005 eV (0.5% of their mean size). The test of a top's order left 13 voids' barriers unchanged, 12 of them in metallic glasses. Three more, in trial cells of nitrides, gave no comparison, as the repeat found a lower start. No larger cell was tried.", "the_host": {"cells": "3 periodic cells with no surface, chosen from four or five for a low energy and no strong Bragg peak, though so small a cell can be partly ordered or demixed. Learned potentials quenched them from the melt (NEP89, under 1 GPa, at about 100 and 600 K/ps; PET-MAD-S 1.6 at about 300 K/ps), with springs to keep hot anions from pairing. The learned PET-MAD-S 1.6 annealed each briefly and kept whichever of 410 or more local disturbances, swaps of unlike atoms among them, lowered it, and r²SCAN relaxed it to about zero stress. Such a glass can still settle further, and a deposited film can be more porous, less pure or crystalline.", "atoms_in_a_cell": {"N": 36, "O": 20, "Ta": 56}, "in_r²SCAN_without_spin": {"density_g_cm3": 13.16, "one_cell's_rough_bulk_modulus_GPa": 230, "states_at_the_Fermi_level_per_eV_and_atom": 0.28, "mean_Bader_charges_e": {"N": -1.71, "O": -1.29, "Ta": 1.56}}}, "over_the_hops": {"on_Ta_sites": {"substitution_energy_eV": {"count": 4, "mean": {"r²SCAN": -0.27, "PBEsol": -0.26, "RPBE": -0.18}, "r²SCAN's_range": [-0.83, 0.28], "r²SCAN's_standard_error": 0.28, "methods'_agreement_beyond_0.05_eV": {"on_each_member's_sign": {"agree": 4, "disagree": 0}, "on_each_pair's_order": {"agree": 5, "disagree": 1}}}, "binding_to_the_vacancy_eV": {"count": 2, "mean": {"r²SCAN": 0.44, "PBEsol": 0.28, "RPBE": 0.43}, "r²SCAN's_range": [0.1, 0.79], "r²SCAN's_standard_error": 0.35, "methods'_agreement_beyond_0.05_eV": {"on_each_member's_sign": {"agree": 1, "disagree": 1}, "on_each_pair's_order": {"agree": 1, "disagree": 0}}}, "barrier_eV": {"count": 3, "mean": {"r²SCAN": 0.48, "PBEsol": 0.49, "RPBE": 0.42}, "r²SCAN's_range": [0.13, 0.76], "r²SCAN's_standard_error": 0.19, "methods'_agreement_beyond_0.05_eV": {"on_each_member's_sign": {"agree": 3, "disagree": 0}, "on_each_pair's_order": {"agree": 2, "disagree": 1}}}, "activation_over_the_host's_own_atom_eV": {"count": 2, "mean": {"r²SCAN": -1.91, "PBEsol": -1.75, "RPBE": -1.86}, "r²SCAN's_range": [-2.13, -1.7], "r²SCAN's_standard_error": 0.22, "methods'_agreement_beyond_0.05_eV": {"on_each_member's_sign": {"agree": 2, "disagree": 0}, "on_each_pair's_order": {"agree": 1, "disagree": 0}}}}}, "hops": [{"hop": 1, "cell": 1, "between_sites_of": "Ta", "barrier_eV": {"r²SCAN": 0.76, "PBEsol": 0.75, "RPBE": 0.47}, "end_over_start_eV": {"r²SCAN": -1.15, "PBEsol": -1.06, "RPBE": -0.85}, "substitution_energy_eV": {"r²SCAN": -0.68, "PBEsol": -0.59, "RPBE": -0.53}, "binding_to_the_vacancy_eV": {"r²SCAN": 0.79, "PBEsol": 0.59, "RPBE": 0.91}, "activation_over_the_host's_own_atom_eV": {"r²SCAN": -2.13, "PBEsol": -1.98, "RPBE": -2.25}, "barrier_of_the_host's_own_atom_eV": {"r²SCAN": 2.1, "PBEsol": 2.14, "RPBE": 1.8}, "vacancy's_formation_energy_with_no_guest_eV": {"r²SCAN": 0.29, "PBEsol": 0.33, "RPBE": -0.15}, "log10_of_the_hop's_rate_per_s": {"100 °C": {"r²SCAN": 2.7, "PBEsol": 2.8, "RPBE": 6.5, "spread": 3.8}, "400 °C": {"r²SCAN": 7.5, "PBEsol": 7.5, "RPBE": 9.6, "spread": 2.1}}, "in_r²SCAN": {"with_no_vacancy": {"distance_from_the_site_Å": 0.1, "neighbours": {"N": {"count": 5, "shortest_Å": 2.17, "mean_Å": 2.3}, "Ta": {"count": 13, "shortest_Å": 3.01, "mean_Å": 3.31}}, "charge_e": 1.75, "volume_Å³": 12.2, "moment_μB": 0.0, "cell's_moment_μB": 0.6}, "at_the_start": {"neighbours": {"N": {"count": 5, "shortest_Å": 2.18, "mean_Å": 2.31}, "O": {"count": 2, "shortest_Å": 2.97, "mean_Å": 2.98}, "Ta": {"count": 11, "shortest_Å": 3.02, "mean_Å": 3.32}}, "charge_e": 1.9, "volume_Å³": 12.5, "moment_μB": 0.0, "atoms_near": "N -1.35 1.57 -0.68; N 1.52 -1.26 -1.09; N 0.48 -1.13 1.92; N -1.25 -2.00 -0.26; N -0.34 1.42 2.00; O 0.97 1.80 -2.16; O 1.52 2.55 0.24; Ta 1.78 0.58 2.37; Ta 0.93 -0.07 -2.91; O 3.00 0.26 0.70; Ta -0.60 3.02 0.58; Ta -1.77 -1.21 -2.31; Ta 2.61 -1.91 0.59; Ta 0.33 -3.00 -1.35; Ta -3.11 -1.28 0.37; Ta -0.99 -0.13 3.28; Ta -1.00 2.16 -2.55; Ta -0.51 -3.03 1.78"}, "at_the_top": {"neighbours": {"N": {"count": 2, "shortest_Å": 2.23, "mean_Å": 2.36}, "O": {"count": 4, "shortest_Å": 2.15, "mean_Å": 2.33}, "Ta": {"count": 9, "shortest_Å": 2.84, "mean_Å": 3.42}}, "charge_e": 2.05, "volume_Å³": 12.4, "moment_μB": 0.0, "atoms_near": "O 0.29 1.97 0.80; O -0.60 0.92 -1.89; O 1.73 -0.41 1.29; N 0.13 -2.16 -0.52; N -2.44 0.49 0.01; O 1.59 -0.79 -2.15; Ta -0.70 -1.16 -2.49; Ta 0.39 -0.26 3.04; N -0.73 -1.96 2.29; Ta -1.87 2.14 1.28; O 2.17 2.06 -1.16; N -1.67 0.59 2.72; Ta 1.08 -2.80 1.28; Ta -2.35 1.78 -1.56; Ta 0.56 3.24 -0.91"}, "moving_most_across_the_top": "the guest", "at_the_end": {"neighbours": {"N": {"count": 2, "shortest_Å": 2.61, "mean_Å": 2.76}, "O": {"count": 6, "shortest_Å": 2.1, "mean_Å": 2.23}, "Ta": {"count": 10, "shortest_Å": 3.11, "mean_Å": 3.49}}, "charge_e": 2.19, "volume_Å³": 11.3, "moment_μB": 0.0}, "jump_Å": 3.29, "neighbours_left_behind": 12, "other_atoms_that_moved_over_1_Å": ["O 1.0"], "band": [[0.0, 0.0], [0.1, 0.18], [0.2, 0.17], [0.1, 0.06], [0.4, 0.08], [0.8, 0.36], [1.7], [2.7, -0.66], [3.1, -0.99], [3.3, -1.19], [3.3, -1.4]], "moved_with_spin": false, "rise_in_the_cell's_pressure_from_start_to_top_GPa": 1.64, "estimated_change_at_a_relaxed_volume_eV": {"barrier": -0.06}}}, {"hop": 2, "cell": 1, "between_sites_of": "Ta", "barrier_eV": {"r²SCAN": 0.13, "PBEsol": 0.27, "RPBE": 0.22}, "end_over_start_eV": {"r²SCAN": -1.8, "PBEsol": -1.71, "RPBE": -1.43}, "substitution_energy_eV": {"r²SCAN": 0.28, "PBEsol": 0.08, "RPBE": 0.16}, "binding_to_the_vacancy_eV": {"r²SCAN": 0.1, "PBEsol": -0.02, "RPBE": -0.06}, "activation_over_the_host's_own_atom_eV": {"r²SCAN": -1.7, "PBEsol": -1.52, "RPBE": -1.48}, "barrier_of_the_host's_own_atom_eV": {"r²SCAN": 1.73, "PBEsol": 1.81, "RPBE": 1.76}, "vacancy's_formation_energy_with_no_guest_eV": {"r²SCAN": 1.15, "PBEsol": 1.38, "RPBE": 0.66}, "log10_of_the_hop's_rate_per_s": {"100 °C": {"r²SCAN": 11.2, "PBEsol": 9.2, "RPBE": 9.9, "spread": 2.0}, "400 °C": {"r²SCAN": 12.2, "PBEsol": 11.1, "RPBE": 11.5, "spread": 1.1}}, "in_r²SCAN": {"with_no_vacancy": {"distance_from_the_site_Å": 0.4, "neighbours": {"N": {"count": 4, "shortest_Å": 2.28, "mean_Å": 2.45}, "O": {"count": 1, "shortest_Å": 2.4, "mean_Å": 2.4}, "Ta": {"count": 12, "shortest_Å": 2.91, "mean_Å": 3.19}}, "charge_e": 1.54, "volume_Å³": 13.0, "moment_μB": 0.0}, "at_the_start": {"neighbours": {"N": {"count": 4, "shortest_Å": 2.17, "mean_Å": 2.42}, "Ta": {"count": 11, "shortest_Å": 3.01, "mean_Å": 3.26}}, "charge_e": 1.68, "volume_Å³": 13.8, "moment_μB": 0.0, "atoms_near": "N 1.30 1.69 -0.43; N -2.07 0.70 0.46; N -0.31 -1.55 -1.87; N -1.58 -2.00 1.19; Ta 2.18 0.22 2.06; Ta 2.82 0.45 -1.22; Ta -2.88 -1.17 -0.25; Ta 0.16 2.48 -1.95; Ta -0.81 0.04 -3.07; Ta -0.79 -3.06 -0.48; Ta -2.01 -0.41 2.53; Ta 1.66 -1.77 -2.36; Ta -2.71 1.60 -1.45; O 1.34 -3.11 -0.79; Ta 2.42 -2.39 0.79; Ta 0.06 -2.65 2.30; N -2.79 -0.42 -2.14"}, "at_the_top": {"neighbours": {"N": {"count": 2, "shortest_Å": 2.15, "mean_Å": 2.16}, "Ta": {"count": 14, "shortest_Å": 2.84, "mean_Å": 3.54}}, "charge_e": 1.68, "volume_Å³": 15.4, "moment_μB": 0.0, "atoms_near": "N -2.15 0.01 -0.03; N 1.45 1.06 -1.23; Ta 2.26 -0.48 1.64; Ta 0.12 1.81 -2.54; Ta -2.08 -1.16 2.09; Ta 2.77 -0.39 -1.67; N -1.62 -2.74 0.77; N -1.43 2.73 -1.48; Ta -2.83 -1.84 -0.75; Ta -2.74 0.90 -1.95; N 0.48 3.41 0.63"}, "moving_most_across_the_top": "the guest", "at_the_end": {"neighbours": {"N": {"count": 5, "shortest_Å": 2.19, "mean_Å": 2.31}, "Ta": {"count": 12, "shortest_Å": 3.02, "mean_Å": 3.27}}, "charge_e": 1.84, "volume_Å³": 12.1, "moment_μB": 0.0}, "jump_Å": 2.45, "neighbours_left_behind": 9, "other_atoms_that_moved_over_1_Å": [], "band": [[0.0, 0.0], [0.1, 0.06], [0.1, 0.12], [0.4, 0.08], [0.9, 0.18], [1.3, -0.01], [1.9, -0.72], [2.2, -1.16], [2.4, -1.36], [2.4, -1.63], [2.5, -1.67]], "moved_with_spin": false, "rise_in_the_cell's_pressure_from_start_to_top_GPa": 0.31, "estimated_change_at_a_relaxed_volume_eV": {"barrier": -0.01}}}, {"hop": 3, "cell": 2, "between_sites_of": "Ta", "no_barrier": "The guest hardly rests at its start, as its path rises by under 0.05 eV, on the band or in the single points.", "left_the_site": "With no vacancy beside it, the guest slid 1.5 Å off the site.", "no_binding": "The guest's places with and without the vacancy are 1.5 Å apart, so the difference between two sites might count as binding.", "substitution_energy_eV": {"r²SCAN": -0.83, "PBEsol": -0.75, "RPBE": -0.74}, "barrier_of_the_host's_own_atom_eV": {"r²SCAN": 0.73, "PBEsol": 0.62, "RPBE": 0.75}, "vacancy's_formation_energy_with_no_guest_eV": {"r²SCAN": 0.76, "PBEsol": 0.92, "RPBE": 0.44}, "in_r²SCAN": {"with_no_vacancy": {"distance_from_the_site_Å": 1.5, "neighbours": {"N": {"count": 3, "shortest_Å": 2.19, "mean_Å": 2.29}, "O": {"count": 3, "shortest_Å": 2.11, "mean_Å": 2.28}, "Ta": {"count": 11, "shortest_Å": 2.95, "mean_Å": 3.31}}, "charge_e": 1.92, "volume_Å³": 11.9, "moment_μB": 0.0, "cell's_moment_μB": 0.6}, "at_the_start": {"neighbours": {"N": {"count": 3, "shortest_Å": 2.18, "mean_Å": 2.21}, "O": {"count": 2, "shortest_Å": 2.7, "mean_Å": 2.73}, "Ta": {"count": 11, "shortest_Å": 3.02, "mean_Å": 3.39}}, "charge_e": 1.88, "volume_Å³": 13.9, "moment_μB": 0.0, "atoms_near": "N 0.43 0.26 2.12; N -1.78 -1.11 -0.63; N 2.20 -0.47 0.19; O 0.51 -2.65 -0.14; O 1.66 0.94 -1.99; Ta -1.90 -0.09 -2.35; Ta 2.56 1.59 -0.14; Ta 2.09 -0.92 2.19; Ta 0.08 2.24 -2.29; Ta -0.60 -2.66 -1.94; O -2.78 1.96 0.41; Ta 2.47 -2.30 -0.79; Ta 1.02 -0.65 -3.31; Ta 1.27 2.05 2.58"}}}, {"hop": 4, "cell": 3, "between_sites_of": "Ta", "no_binding": "The guest's places with and without the vacancy are 1.1 Å apart, so the difference between two sites might count as binding.", "barrier_eV": {"r²SCAN": 0.57, "PBEsol": 0.44, "RPBE": 0.56}, "end_over_start_eV": {"r²SCAN": 0.32, "PBEsol": -0.05, "RPBE": 0.42}, "substitution_energy_eV": {"r²SCAN": 0.16, "PBEsol": 0.22, "RPBE": 0.37}, "barrier_of_the_host's_own_atom_eV": {"r²SCAN": 1.41, "PBEsol": 1.34, "RPBE": 1.49}, "vacancy's_formation_energy_with_no_guest_eV": {"r²SCAN": -0.07, "PBEsol": 0.82, "RPBE": -0.15}, "log10_of_the_hop's_rate_per_s": {"100 °C": {"r²SCAN": 5.2, "PBEsol": 6.9, "RPBE": 5.3, "spread": 1.7}, "400 °C": {"r²SCAN": 8.9, "PBEsol": 9.8, "RPBE": 9.0, "spread": 0.9}}, "in_r²SCAN": {"with_no_vacancy": {"distance_from_the_site_Å": 0.3, "neighbours": {"N": {"count": 5, "shortest_Å": 2.28, "mean_Å": 2.5}, "O": {"count": 1, "shortest_Å": 2.32, "mean_Å": 2.32}, "Ta": {"count": 12, "shortest_Å": 2.78, "mean_Å": 3.2}}, "charge_e": 1.59, "volume_Å³": 12.3, "moment_μB": 0.0, "cell's_moment_μB": 0.6}, "at_the_start": {"neighbours": {"N": {"count": 3, "shortest_Å": 2.19, "mean_Å": 2.28}, "O": {"count": 1, "shortest_Å": 2.19, "mean_Å": 2.19}, "Ta": {"count": 12, "shortest_Å": 3.02, "mean_Å": 3.43}}, "charge_e": 1.86, "volume_Å³": 13.2, "moment_μB": 0.0, "atoms_near": "N 1.50 1.54 0.43; O 0.84 -1.88 0.74; N -2.23 0.40 0.49; N -0.64 -0.87 -2.07; Ta -1.07 -2.61 -1.08; O -1.54 -1.27 2.28; Ta 1.02 1.69 2.40; Ta 1.15 2.55 -1.37; Ta -2.77 -0.09 -1.48; Ta 0.54 -1.48 2.80; N -0.46 3.19 -0.17; Ta -1.89 0.80 2.53; N -0.70 2.05 -2.56; N 3.38 -0.59 -0.48; Ta -2.93 -1.72 0.78; Ta 0.37 0.54 -3.44"}, "at_the_top": {"neighbours": {"N": {"count": 2, "shortest_Å": 2.16, "mean_Å": 2.24}, "O": {"count": 1, "shortest_Å": 2.15, "mean_Å": 2.15}, "Ta": {"count": 11, "shortest_Å": 2.99, "mean_Å": 3.38}}, "charge_e": 1.79, "volume_Å³": 14.2, "moment_μB": 0.0, "atoms_near": "O 0.59 -1.89 0.82; N 1.29 1.67 0.48; N -0.84 -0.78 -2.02; Ta -1.31 -2.51 -0.97; O -1.77 -1.13 2.24; Ta 0.99 2.62 -1.35; Ta 0.77 1.78 2.45; Ta -2.89 0.00 -1.30; Ta 0.31 -1.35 2.86; N 3.22 -0.50 -0.36; N -0.88 2.13 -2.50; Ta 2.71 -1.90 0.95; Ta 0.21 0.62 -3.39; N -0.59 3.42 -0.18; Ta -2.26 0.87 2.54; N 1.86 -0.62 -2.93"}, "moving_most_across_the_top": "the guest", "at_the_end": {"neighbours": {"N": {"count": 4, "shortest_Å": 2.23, "mean_Å": 2.43}, "O": {"count": 1, "shortest_Å": 2.22, "mean_Å": 2.22}, "Ta": {"count": 12, "shortest_Å": 3.01, "mean_Å": 3.35}}, "charge_e": 1.79, "volume_Å³": 13.5, "moment_μB": 0.0}, "jump_Å": 1.26, "neighbours_left_behind": 4, "other_atoms_that_moved_over_1_Å": ["N 1.2"], "band": [[0.0, 0.0], [0.3, 0.06], [0.5, 0.31], [0.5, 0.32], [0.3, 0.38], [0.2, 0.48], [1.0, 0.21], [1.3, 0.11], [1.3, 0.24], [1.3, 0.28], [1.3, 0.22]], "band's_warnings": ["neb_end_point"], "moved_with_spin": false, "rise_in_the_cell's_pressure_from_start_to_top_GPa": -0.21, "estimated_change_at_a_relaxed_volume_eV": {"barrier": 0.0}}, "notes_on_the_results": {"doubts": ["At the end, a host atom lies over 1 Å from its place in the hop of the host's own atom."]}}], "run_times": ["r²SCAN relaxations and elastic bands in our DFT code, for a hop into a vacancy, 4 runs (111 atoms): 40 to 63 s each on one H200.", "searches for lower electronic states, and single points in r²SCAN, PBEsol and RPBE, in our DFT code, 6 runs (111 to 112 atoms): 53 to 161 s each on one H200.", "a search for paths on the learned potential PET-MAD-S 1.6, 4 runs (111 atoms): 140 to 948 s each on 4 vCPUs (AMD EPYC).", "r²SCAN relaxations and elastic bands in our DFT code, for a hop into a vacancy, 4 runs (111 atoms): 54 to 91 s each on one H100.", "searches for lower electronic states, and single points in r²SCAN, PBEsol and RPBE, in our DFT code, 9 runs (111 to 112 atoms): 48 to 154 s each on one H100.", "r²SCAN relaxations in our DFT code, of a guest on the host's site, 4 runs (112 atoms): 357 to 639 s each on 8 vCPUs (AMD EPYC 9755).", "r²SCAN relaxation of an element's crystal in our DFT code, 2 runs (1 to 2 atoms): 19 to 146 s each on 8 vCPUs (AMD EPYC, Intel Xeon).", "PBEsol relaxation of an element's crystal in our DFT code, 2 runs (1 to 2 atoms): 14 to 17 s each on 8 vCPUs (AMD EPYC, AMD EPYC 9755).", "RPBE relaxation of an element's crystal in our DFT code, 2 runs (1 to 2 atoms): 14 to 58 s each on 8 vCPUs (AMD EPYC, Intel Xeon)."]}